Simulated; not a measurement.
{"formula": "LaPdCuGa2", "space_group": "P4/nmm", "property": "relaxed structure and formation energy", "method": {"name": "r²SCAN", "program": "dft", "known_error": "On alloys and other crystals with few anions or none in our tests, it missed measured formation enthalpies by 0.05 eV per atom and volumes by 1.5% on average. Its competing phases and elements may have used any of our builds. Put on one zero, their energies agreed within 0.13 meV per atom in nine of ten, but about one magnetic run in fifty ended in another state."}, "notes": ["A learned potential took the relaxation's first steps, and DFT finished it. No distortion of lower symmetry was looked for, except any that an order of spins or orbitals brings, so the crystal may be unstable against one.", "The hull is built from a list of measured and predicted phases of these elements, in the same method. Most of those were relaxed by a learned potential and then loosely by DFT, which in a few left the potential's cell as it was.", "In our tests the cohesive energies of 22 transition metals missed by 0.4 eV per atom on average, and a compound carries its elements' errors in proportion.", "The states at the Fermi level are averaged over about 0.1 eV.", "A label such as Ga1 counts that element's sites, in the structure's order.", "The formation energy is relative to double hcp La, fcc Pd (ferromagnetic in r²SCAN, unlike the real metal; the moments lower that metal by about 10 meV per Pd atom), fcc Cu and α-Ga.", "Our list of phases has no other structure of this formula, so none was compared."], "values": {"formation_energy_eV_per_atom": -0.668, "energy_above_hull_meV_per_atom": 17, "cohesive_energy_eV_per_atom": 4.19, "band_gap_eV": 0.0, "states_at_fermi_level_per_eV_per_atom": 0.66, "unenhanced_sommerfeld_coefficient_mJ_per_K2_per_mol_of_atoms": 1.55, "density_g_per_cm3": 7.81, "volume_Å3_per_atom": 19.07, "magnetic_order": "none", "dimensions_of_bonding": 3, "is_polar": false, "nearest_neighbours_Å": {"Cu–Ga": 2.48, "Pd–Ga": 2.51, "La–Cu": 3.28}, "neighbours": {"La": "4 Cu at 3.28 Å, 4 Pd at 3.33 Å and 8 Ga (4 at 3.33 and 4 at 3.37 Å)", "Pd": "5 Ga (1 at 2.51 and 4 at 2.55 Å) and 4 La at 3.33 Å", "Cu": "4 Ga at 2.48 Å, 4 Cu at 3.08 Å and 4 La at 3.28 Å", "Ga1": "4 Pd at 2.55 Å, 4 Ga at 3.08 Å and 4 La at 3.37 Å", "Ga2": "4 Cu at 2.48 Å, 1 Pd at 2.51 Å and 4 La at 3.33 Å"}, "lowest_mixture_of_other_formulas": [{"formula": "La2Pd3Ga5", "space_group": "Ibam", "share_of_atoms": 0.577, "formation_energy_eV_per_atom": -0.854, "structure_is_from": "Alexandria"}, {"formula": "LaCu13", "space_group": "Fm-3c", "share_of_atoms": 0.215, "formation_energy_eV_per_atom": -0.077, "structure_is_from": "the Materials Project"}, {"formula": "LaGa2", "space_group": "P6/mmm", "share_of_atoms": 0.127, "formation_energy_eV_per_atom": -0.819, "structure_is_from": "the Materials Project"}, {"formula": "LaPdGa", "space_group": "Pnma", "share_of_atoms": 0.081, "formation_energy_eV_per_atom": -0.89, "structure_is_by_analogy": true}], "energy_above_that_mixture_meV_per_atom": 17}, "structure": {"origin_choice": 2, "cell": {"a": 4.36, "c": 10.032}, "sites": [["La", "2c", 0.25, 0.25, 0.2442], ["Pd", "2c", 0.25, 0.25, 0.6314], ["Cu", "2a", 0.75, 0.25, 0], ["Ga", "2b", 0.75, 0.25, 0.5], ["Ga", "2c", 0.25, 0.25, 0.8819]], "relaxed_in": "r²SCAN", "before_relaxation": {"source": "a calculated one, made by putting other elements into a structure from the Materials Project or the Crystallography Open Database and relaxing it with the learned potential PET-OMat", "space_group": "P4/nmm", "origin_choice": 2, "cell": {"a": 4.408, "c": 10.013}, "sites": [["La", "2c", 0.25, 0.25, 0.2433], ["Pd", "2c", 0.25, 0.25, 0.6309], ["Cu", "2a", 0.75, 0.25, 0], ["Ga", "2b", 0.75, 0.25, 0.5], ["Ga", "2c", 0.25, 0.25, 0.8815]]}}, "notes_on_the_results": {"notes": ["No lower state came from starting with parallel or opposed spins."]}, "run_times": {"relaxation_and_ground_state": ["The learned potential PET-MAD, first guess at the structure, which DFT may not use (10 atoms): 17 s on 4 vCPUs (Intel Xeon).", "r²SCAN single point, 8 runs (10 atoms): from 9 s (196 k-points, light settings) to 27 s (192 k-points, spin-polarised, light settings) on 4 vCPUs (AMD EPYC), summing to 2.3 min.", "r²SCAN single point, 4 runs (20 atoms, spin-polarised, light settings): from 10 s (98 k-points) to 24 s (96 k-points) on 16 vCPUs (AMD EPYC), summing to 65 s.", "r²SCAN relaxation (10 atoms, 196 k-points, 5 steps): 25 s on 4 vCPUs (AMD EPYC).", "r²SCAN single point with band energies (10 atoms, 256 k-points, bands at 126 k-points): 11 s on 16 vCPUs (AMD EPYC).", "Together these used 32 vCPU-minutes."]}}